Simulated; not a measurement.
{"formula": "Hg3Te2Se", "space_group": "Imm2", "property": "electric field gradients and quadrupole couplings", "method": {"name": "r²SCAN+rVV10", "program": "dft", "known_error": "These runs use's own PAW data, which differ from the ground state's."}, "notes": ["The gradients are for atoms at rest. Vzz is the tensor's principal value of largest size. A coupling is the size of eQVzz/h, for the isotope's tabulated quadrupole moment Q (Stone, IAEA, INDC(NDS)-0833, 2021). A site's number counts its element's sites in the structure's order.", "Spin–orbit coupling is left out, which can move the gradients at and beside Hg and Te. In our tests it moved some heavy elements' by next to nothing, and Bi's in Bi₂Se₃ by over half."], "caution": "Some of these results are doubtful; see the notes after them.", "structure": {"cell": {"a": 4.53, "b": 13.592, "c": 6.381}, "sites": [["Hg", "2a", 0, 0, 0], ["Hg", "4d", 0, 0.3414, 0.0251], ["Te", "4d", 0, 0.166, 0.2644], ["Se", "2b", 0, 0.5, 0.2698]], "relaxed_in": "r²SCAN+rVV10", "starting_structure": "a calculated one from the Alexandria database"}, "values": {"sites": {"Hg1": {"Vzz_1e21_V_per_m2": -1.9, "asymmetry": 0.94, "Vzz_axis": "along b", "isotope": "201Hg", "quadrupole_coupling_size_MHz": 17.8, "highest_NQR_line_MHz": 10.1}, "Hg2": {"Vzz_1e21_V_per_m2": -2.91, "asymmetry": 0.95, "Vzz_axis": "towards a neighbouring Se", "isotope": "201Hg", "quadrupole_coupling_size_MHz": 27.2, "highest_NQR_line_MHz": 15.5}, "Te": {"Vzz_1e21_V_per_m2": -2.13, "asymmetry": 0.71}, "Se": {"Vzz_1e21_V_per_m2": 2.17, "asymmetry": 0.99}}}, "ground_state": {"method": "r²SCAN+rVV10", "program": "dft", "energy_above_hull_meV_per_atom": 14, "magnetic_order": "none"}, "notes_on_the_results": {"notes": ["At Te and Se, a coarser mesh of k-points may change the gradient by up to a quarter, or by 0.04 × 10²¹ V/m² where it is small.", "We haven't compared a gradient at Hg1 and Hg2 with measurement, so the known error doesn't cover it.", "Where the asymmetry is near 1, Vzz's sign and axis say little.", "The remaining notes are on the crystal's structure and ground state.", "The ground state's bands, in r²SCAN+rVV10, touch or overlap only slightly, and that functional can close a real gap."]}, "run_times": {"this_property": ["r²SCAN+rVV10 single point with electric field gradients (6 atoms, 1,944 k-points): 71 s on 4 vCPUs (AMD EPYC).", "r²SCAN+rVV10 single point with electric field gradients on a coarser k-mesh as a check (6 atoms, 960 k-points): 78 s on 4 vCPUs (Intel Xeon).", "Together these used 9.9 vCPU-minutes."]}}